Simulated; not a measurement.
{"formula": "BN", "space_group": "F-43m", "property": "relaxed structure and ground state", "method": {"name": "BLYP", "program": "dft", "in_general": "The crystal is relaxed with density functional theory in a plane-wave PAW code, using BLYP, a GGA functional, with spin. DFT starts from a learned potential's guess (PET-MAD or PET-OMat) where that lies near the starting structure, and from the starting structure too where the guess goes far. A few collinear magnetic orders are tried wherever a moment survives, and the relaxation keeps the starting symmetry unless such an order lowers it. All this is at 0 K, for perfectly ordered crystals, without zero-point energy, spin–orbit coupling, a Hubbard U or long-range dispersion forces."}, "values": {"volume_Å3_per_atom": 6.06, "density_g_per_cm3": 3.4, "formation_energy_eV_per_atom": -1.094, "band_gap_eV": 4.84, "least_direct_gap_eV": 8.79, "magnetic_order": "none"}, "structure": {"cell": {"a": 3.647}, "sites": [["B", "4a", 0, 0, 0], ["N", "4c", 0.25, 0.25, 0.25]], "relaxed_in": "BLYP", "starting_structure": "a measured one from the Crystallography Open Database", "before_relaxation": {"space_group": "F-43m", "cell": {"a": 3.615}, "sites": [["B", "4a", 0, 0, 0], ["N", "4c", 0.25, 0.25, 0.25]]}}, "measured": ["Measured at an unlisted temperature: a = 3.615 Å (Wyckoff, Crystal Structures, volume 1, 1963; COD 9008834). That crystal was made under high pressure. The relaxed volume is 2.7% larger."], "notes_on_the_results": {"notes": ["Relaxed BN: space group F-43m, 2 atoms in the primitive cell, 6.06 Å³ per atom, 3.40 g/cm³", "Neighbours: B has 4 N at 1.58 Å. N has 4 B at 1.58 Å.", "Formation energy: −1.094 eV per atom, from α-rhombohedral B (space group R-3m) and N₂ molecules.", "Magnetism: no moments survive from a start with parallel spins.", "Band gap (BLYP): 4.84 eV, indirect, from Γ to X. The least direct gap is 8.79 eV, at Γ."]}, "run_times": {"this_calculation": ["BLYP single point, 2 runs (2 atoms): 1 s (14×14×14 k-mesh) and 2 s (9×9×9 k-mesh, spin-polarised) on 4 vCPUs (Intel Xeon).", "BLYP relaxation (2 atoms, 9×9×9 k-mesh, 7 steps): 1 s on 4 vCPUs (Intel Xeon).", "BLYP single point with band energies, 2 runs (2 atoms, 9×9×9 k-mesh): 2 s (bands at 5 k-points) and 3 s (bands at 145 k-points) on 4 vCPUs (Intel Xeon).", "Together these used 36 vCPU-seconds."]}}